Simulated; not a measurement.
{"formula": "HfAl2", "space_group": "P6_3/mmc", "property": "relaxed structure and ground state", "method": {"name": "AM05", "program": "VASP 6.6.1", "in_general": "The crystal is relaxed with density functional theory in VASP, a plane-wave PAW code, using AM05, a GGA functional, with spin. DFT starts from a learned potential's guess (PET-MAD or PET-OMat) where that lies near the starting structure, and from the starting structure too where the guess goes far. A few collinear magnetic orders are tried wherever a moment survives, and the relaxation keeps the starting symmetry unless such an order lowers it. All this is at 0 K, for perfectly ordered crystals, without zero-point energy, spin–orbit coupling, a Hubbard U or long-range dispersion forces. VASP gives the energies, forces and stresses, and our own optimiser moves the atoms and the cell, with the stress corrected for the finite cutoff."}, "structure": {"cell": {"a": 5.213, "c": 8.624}, "sites": [["Hf", "4f", "1/3", "2/3", 0.0642], ["Al", "2a", 0, 0, 0], ["Al", "6h", 0.8292, 0.6584, 0.25]], "relaxed_in": "AM05", "starting_structure": "a calculated one from the Materials Project", "before_relaxation": {"space_group": "P6_3/mmc", "cell": {"a": 5.221, "c": 8.656}, "sites": [["Hf", "4f", "1/3", "2/3", 0.0648], ["Al", "2a", 0, 0, 0], ["Al", "6h", 0.8293, 0.6586, 0.25]]}}, "values": {"volume_Å3_per_atom": 16.91, "density_g_per_cm3": 7.61, "formation_energy_eV_per_atom": -0.456, "band_gap_eV": 0.0, "magnetic_order": "none"}, "notes_on_the_results": {"notes": ["Relaxed HfAl₂: space group P6_3/mmc, 12 atoms in the primitive cell, 16.91 Å³ per atom, 7.61 g/cm³", "Neighbours: Hf has 12 Al (9 at 3.06 and 3 at 3.08 Å) and 4 Hf (1 at 3.20 and 3 at 3.21 Å). Al1 has 6 Al at 2.65 Å and 6 Hf at 3.06 Å [icosahedron]. Al2 has 6 Al (2 at 2.54, 2 at 2.65 and 2 at 2.67 Å) and 6 Hf (4 at 3.06 and 2 at 3.08 Å) [icosahedron].", "Formation energy: −0.456 eV per atom, from hcp Hf (space group P6_3/mmc) and fcc Al (space group Fm-3m).", "Magnetism: no moments. No lower state came from starting with parallel spins.", "Band gap (AM05): none, so it is a metal. The density of states at the Fermi level, averaged over about 0.1 eV, is 0.33 per eV per atom."]}, "run_times": {"this_calculation": ["VASP, AM05 single point, 4 runs (12 atoms): from 34 s (320 k-points) to 54 s (48 k-points, spin-polarised, light settings) on 16 vCPUs, summing to 3.0 min.", "The learned potential PET-OMat, finite-difference Hessian to precondition DFT's relaxation, 2 runs (12 atoms): 9 to 10 s each on 4 vCPUs.", "VASP, AM05 relaxation, 2 runs (12 atoms, 3 steps): 88 s (320 k-points) and 95 s (144 k-points) on 16 vCPUs.", "VASP, AM05 single point with band energies (12 atoms, 320 k-points, bands at 292 k-points): 2.5 min on 16 vCPUs (AMD EPYC).", "Together these used 2.3 vCPU-hours."]}}